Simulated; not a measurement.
{"formula": "Cu3Co3Te8", "space_group": "R-3m", "property": "optical response and colour of a metal", "method": {"name": "r²SCAN", "program": "dft", "known_error": "In our tests on 21 metals, its reflectance near 633 nm missed the measured one by 4 percentage points in the median, but by 19 to 28 in copper, TiN and AuAl₂, and in an earlier test by 38 in VN."}, "notes": ["The spectrum is that of independent particles, without local fields or spin–orbit coupling. The free electrons' damping isn't calculated, but taken as 0.1 eV. The transitions between bands are smeared by 0.1 eV, and their lifetimes, which would smooth peaks and dips, are left out.", "A reflectance is a flat surface's at normal incidence, and the colour is that of its mirror reflection in daylight. They and ε are means over polarisations. The film is free-standing and has that mean ε, and the sunlight is AM1.5G. The sphere is far smaller than the wavelength, and a value for a range is a mean over photon energy. The dip is the lowest clear local minimum from 390 to 750 nm, and its place is only rough.", "r²SCAN puts the filled d bands of Cu too high, so any transitions from them begin too low, in a true metal by some tenths of an eV.", "The lowest plasmon is taken as the first energy at which ε₁ rises through zero with an ε₂ under 2, or under 5 if that zero is sharp. The strongest peak of energy loss can lie far higher. Over 8 eV ε₁ often grazes zero, so the plasmon can be many eV wide, and another zero could have counted. Its energy hasn't been tested against measurement."], "values": {"unscreened_plasma_energy_of_free_electrons_eV": 3.17, "least_unscreened_plasma_energy_over_polarisations_eV": 3.07, "polarisation_of_plasmon_and_onset": "none, as they are those of the mean ε", "lowest_plasmon_eV": 17.67, "interband_onset_eV": null, "reflectance_percent": {"450 nm": 42, "550 nm": 50, "633 nm": 49, "650 nm": 49}, "permittivity_at_633_nm": {"ε1": 2.5, "ε2": 17}, "dip_in_reflectance": {"wavelength_nm": 410, "reflectance_percent": 42}, "interband_ε2": {"0.5 eV": 32, "0.75 eV": 28, "1 eV": 27, "1.25 eV": 16, "1.5 eV": 18, "2 eV": 17, "3 eV": 9.6, "5 eV": 8.0}, "colour_CIELAB": {"L*": 75, "a*": -3, "b*": 6, "C*": 7}, "sunlight_absorbed_by_an_opaque_piece_percent": 49, "daylight_through_a_10_nm_film_percent": 29, "width_of_hyperbolic_range_eV": 0.0, "absorption_of_a_small_sphere_in_water_um2_per_um3": {"400 to 700 nm": 19, "700 to 1350 nm": 6.8}, "mean_interband_ε2_from_800_to_2500_nm": 24}, "structure": {"cell": {"a": 7.581, "c": 18.922}, "sites": [["Cu", "3a", 0, 0, 0], ["Cu", "6c", 0, 0, 0.374], ["Co", "9d", 0.5, 0, 0.5], ["Te", "6c", 0, 0, 0.2379], ["Te", "18h", 0.1538, 0.8462, 0.091]], "relaxed_in": "r²SCAN", "starting_structure": "a guess, made by putting other elements into a known structure and scaling its cell"}, "ground_state": {"method": "r²SCAN", "program": "dft", "energy_above_hull_meV_per_atom": 28, "magnetic_order": "none"}, "notes_on_the_results": {"notes": ["The free electrons' plasma energy is 3.17 eV (3.2 across c and 3.1 along c). The mean ε₁ first rises through zero at 0.79 eV, but with an ε₂ of 30 that is too damped to count as a plasmon. The lowest zero that is sharp, or has little loss, is the plasmon at 17.67 eV.", "Up to 8 eV, the mean ε₂ of the transitions between bands has a local peak of 8.2 at 5.4 eV. It is already over 1 at 0.3 eV, the lowest energy that is looked at, so no onset is given. A clear window, in which it stays under 1 just above the plasmon, is looked for only where the plasmon lies under 5 eV.", "Between 0.5 and 5 eV, a small sphere of it in water absorbs with its most prominent peak at 3.57 eV, where its cross-section for each volume is 53 μm² per μm³ and ε is −1.6 + 5.7i for the polarisation that absorbs most. The sphere's plasmon needs ε₁ near −3.5 and a small ε₂.", "From 2.48 eV to 3.43 eV, ε₁ is negative for one polarisation and positive for another, and that is the widest of several such stretches. But to count as hyperbolic it has to be larger in size than ε₂ in both, and no such range is 0.05 eV wide. Within that stretch it comes nearest at 3.29 eV, where ε is −2.4 + 9.3i across c and 3.1 + 12i along c."]}, "run_times": {"this_property": ["r²SCAN single point with independent-particle optics (14 atoms, 6×6×6 k-mesh, 223 bands, k·p interpolation between the k-points): 6.6 min on 4 vCPUs (Intel Xeon)."]}}